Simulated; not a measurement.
{"material": "amorphous SiO₂/largely crystalline HfO₂ with an oxide layer of 75% V and 25% Ti", "family": "dipole layers between amorphous silica and largely crystalline hafnia", "design": {"dopant": "V", "codopant": "Ti", "share": 25}, "added_cations_1e14_per_cm2": {"Ti": 1.81, "V": 5.44}, "method": "Learned potentials made this structure. NEP89 quenched the two films, and PET-MAD relaxed them, and then, with every mass set to 25 u, melted the middle of the stack at 5000 K, held it at 3200 K for 4.5 ps, cooled it to 1400 K in 9 ps and then to 100 K, and relaxed it. r²SCAN at 500 eV (PAW, Γ point, dipole correction) then relaxed it for up to 12 steps, towards 0.12 eV/Å. Atoms tagged 0 stayed where the potentials put them, and those tagged 2 moved as one body. The undoped stacks' and crystalline oxides' values were calculated beforehand in the DFT code, with the same PAW files. A threshold shift is the vacuum step of a blank, which is the same stack with a layer of HfO₂, less this stack's.", "check_against_measurements": "This method missed its check: for six elements, differences between mean shifts were 0.32 V off, where 0.25 was allowed and predicting no change gives 0.44. That supports a large change's direction, and not its size. The other quantities are unchecked. Measured with Ti alone, in other stacks: about +0.25 V for 1 nm of its oxide (Maeng et al., Applied Physics Letters 96, 082905, 2010). No measured shift was compared for V.", "limits": "There is no silicon channel, gate metal or fixed charge, and the layer was put at the interface by hand. The potentials have no explicit long-range electrostatics. PET-MAD's energies favour large dipoles more than r²SCAN's do, so it probably exaggerates differences between layers. The slab's free faces can set its gap. The melt's height is fixed by an assumed volume for each oxide, which the added thickness mostly repeats.", "note": "This is one small glass. Its step scatters from glass to glass by 0.6 to 1.2 V, depending on the layer, so only the mean of many is a prediction. A state's shares are as the DFT code divides it among the atoms, and another division would give other shares.", "zero_of_the_shifts": "The blank only adds HfO₂ to HfO₂, which should shift nothing, yet its vacuum step lies 0.26 ± 0.05 V from that of the stack with no layer, for an unknown cause. So the zero of these shifts is unsure by about that much, and those from the blank were mostly more negative than the measured ones. This layer's mean shift is negative from the blank and positive from the stack with no layer, so the calculation doesn't show which way it moves a threshold.", "threshold_shift_of_all_cells_V": {"mean": -0.222, "standard_error": 0.061, "cells": 125, "mean_from_the_stack_with_no_layer": 0.061}, "r2SCAN": {"vacuum_step_hafnia_less_silica_eV": -1.244, "slab_gap_eV": 1.827, "highest_filled_state_shares": {"O": 0.92, "Si": 0.0, "Hf": 0.07, "V": 0.0, "Ti": 0.0}, "lowest_empty_state_shares": {"O": 0.26, "Si": 0.0, "Hf": 0.04, "V": 0.7, "Ti": 0.0}, "threshold_shift_V": 0.268, "largest_force_left_eV_per_angstrom": 0.051, "dopants": {"Ti": {"effective_coordination_number": 3.96, "oxygen_bond_angstrom": 1.837, "share_of_its_oxygens_on_Si": 0.25, "share_of_its_oxygens_on_Hf": 0.62}, "V": {"effective_coordination_number": 3.8, "oxygen_bond_angstrom": 1.72, "share_of_its_oxygens_on_Si": 0.0, "share_of_its_oxygens_on_Hf": 0.87}}, "Si_O_Si_bridges": 47, "oxygens_on_one_Si": 2, "O_O_bonds": 0}, "structure_from_the_learned_potentials": {"cell_angstrom": [10.5, 10.5, 30.0], "elements": "O O O O O O Si O Si Si Si O O O O O Si Si Si O O O O O O Si Si Si O O O Si O O O O Si O O O O Si O O O O Si Si O O Si Si O O Si O O O O O Si Si Si Si O O O Si O O O Si O O Hf O O Hf O Hf O O O Hf O Hf O O O O Hf O Hf Hf Hf Hf O O O O O O Hf O O O Hf O Hf O O O O Hf O O Hf Hf O O O Hf O O Hf O Hf O O O Hf Hf O O O Hf Hf O O O O Hf O O O O O O O O V Ti O Ti O O O O V O V V O O O V O V O O O", "tags": "101110011011010001010010011000100001011110010000100011110011111001010101211122122221221112212111211211222111121122221212211221122111221221112221111111111111111111111111111", "positions_angstrom": [[7.721, 2.636, 9.822], [5.072, 6.774, 6.545], [5.864, 5.786, 9.758], [7.944, 4.469, 11.727], [1.107, 8.188, 12.029], [7.881, 7.636, 6.208], [1.552, 8.604, 6.55], [5.909, 8.29, 10.914], [4.311, 5.338, 9.805], [4.148, 9.952, 6.383], [8.398, 0.256, 11.72], [3.714, 6.368, 10.925], [2.979, 3.093, 6.452], [3.635, 2.069, 12.462], [3.766, 5.393, 8.275], [9.77, 1.144, 8.64], [4.413, 2.364, 6.684], [5.922, 9.104, 12.311], [8.202, 1.289, 9.044], [4.107, 3.846, 10.424], [1.189, 4.68, 8.034], [5.832, 3.13, 6.376], [1.949, 0.111, 12.221], [2.469, 7.542, 7.415], [9.342, 5.638, 5.487], [0.828, 6.658, 11.618], [3.471, 0.547, 11.926], [9.357, 4.074, 5.934], [6.7, 7.83, 8.4], [0.802, 9.751, 7.414], [1.051, 6.57, 9.995], [0.252, 5.694, 8.895], [4.373, 0.968, 5.836], [9.897, 6.681, 7.895], [2.63, 5.498, 5.952], [8.051, 6.874, 10.452], [3.447, 0.871, 8.837], [4.649, 5.767, 18.429], [0.725, 9.845, 9.983], [6.007, 2.797, 11.9], [9.85, 6.226, 12.071], [7.42, 2.819, 6.656], [1.883, 1.278, 8.654], [4.226, 4.638, 12.89], [0.444, 3.66, 5.846], [4.423, 2.023, 8.272], [1.805, 4.212, 6.577], [0.62, 0.262, 8.653], [7.203, 10.041, 12.494], [3.784, 10.035, 7.976], [9.432, 7.019, 6.355], [6.34, 7.835, 6.822], [4.533, 9.967, 12.547], [9.676, 4.868, 9.796], [6.598, 7.227, 9.886], [1.782, 5.622, 12.405], [8.34, 2.939, 5.248], [7.462, 1.465, 7.589], [0.024, 9.638, 20.154], [3.804, 0.55, 10.356], [4.497, 3.339, 11.937], [8.843, 5.577, 11.0], [3.357, 5.956, 12.473], [3.541, 6.37, 7.0], [8.438, 3.956, 7.332], [7.992, 0.088, 10.12], [2.795, 9.296, 5.678], [7.527, 2.956, 11.403], [5.598, 9.187, 6.258], [9.814, 10.122, 12.129], [0.24, 7.899, 5.811], [0.773, 9.695, 11.588], [7.633, 2.966, 22.734], [4.559, 8.109, 21.171], [4.466, 0.773, 16.446], [5.063, 0.457, 18.371], [7.633, 9.967, 22.735], [3.794, 1.213, 23.231], [2.532, 9.508, 19.758], [1.129, 6.462, 24.326], [7.677, 1.215, 24.692], [10.161, 6.464, 22.933], [10.16, 2.963, 22.935], [6.225, 4.673, 19.156], [2.424, 4.712, 24.703], [1.13, 2.962, 24.327], [4.433, 8.51, 18.353], [6.416, 0.794, 20.416], [1.004, 6.745, 19.899], [7.676, 4.714, 24.69], [6.384, 2.961, 24.321], [10.078, 2.1, 18.525], [9.047, 4.713, 23.219], [9.849, 2.855, 20.296], [1.383, 5.159, 18.546], [0.984, 8.553, 18.649], [10.483, 1.212, 24.747], [7.055, 4.839, 17.152], [3.568, 4.58, 21.156], [5.237, 1.211, 24.752], [9.109, 4.664, 21.086], [0.636, 9.886, 17.281], [1.13, 9.961, 24.327], [10.482, 4.713, 24.749], [2.383, 6.466, 22.745], [9.643, 7.694, 18.383], [8.533, 6.32, 17.327], [6.573, 8.903, 19.96], [2.847, 2.986, 20.508], [10.159, 9.962, 22.936], [1.081, 1.613, 20.786], [7.502, 2.963, 19.192], [4.908, 9.962, 22.94], [6.383, 6.461, 24.32], [2.424, 1.215, 24.704], [5.236, 8.211, 24.752], [9.582, 6.404, 20.232], [9.047, 1.212, 23.219], [9.857, 5.128, 18.518], [2.382, 2.967, 22.744], [7.634, 6.466, 22.734], [6.404, 7.147, 21.095], [7.555, 6.321, 19.281], [2.424, 8.214, 24.701], [3.796, 8.212, 23.23], [3.708, 9.815, 15.329], [4.673, 9.826, 20.101], [5.236, 4.712, 24.752], [7.676, 8.214, 24.689], [6.19, 10.185, 16.009], [8.303, 9.955, 20.285], [9.992, 0.934, 16.975], [10.482, 8.211, 24.749], [4.908, 2.962, 22.94], [8.85, 2.698, 16.025], [6.384, 9.961, 24.321], [9.047, 8.212, 23.219], [8.969, 1.189, 21.089], [3.602, 0.988, 21.045], [6.598, 3.582, 14.728], [4.908, 6.461, 22.938], [3.794, 4.712, 23.231], [2.382, 9.968, 22.745], [8.828, 10.236, 15.67], [2.697, 1.175, 17.516], [4.604, 7.138, 16.015], [2.735, 3.576, 18.393], [0.117, 3.845, 14.024], [3.458, 7.197, 13.497], [6.141, 2.172, 16.995], [4.005, 7.107, 17.618], [4.4, 8.283, 14.584], [4.981, 2.931, 19.488], [1.534, 10.423, 21.003], [6.027, 5.26, 20.936], [1.288, 4.404, 16.585], [0.813, 2.098, 15.97], [7.563, 7.918, 16.573], [10.318, 3.895, 15.552], [5.942, 8.187, 13.648], [7.63, 9.619, 16.646], [7.179, 3.331, 16.165], [1.06, 4.008, 20.191], [8.196, 10.434, 18.198], [9.397, 5.38, 15.791], [2.344, 2.676, 16.819], [2.226, 7.005, 17.691], [6.179, 1.807, 19.077], [8.429, 1.824, 12.141], [3.656, 2.602, 15.764], [8.654, 8.049, 21.112]]}, "structure_after_r2SCAN": {"cell_angstrom": [10.5, 10.5, 30.0], "elements": "O O O O O O Si O Si Si Si O O O O O Si Si Si O O O O O O Si Si Si O O O Si O O O O Si O O O O Si O O O O Si Si O O Si Si O O Si O O O O O Si Si Si Si O O O Si O O O Si O O Hf O O Hf O Hf O O O Hf O Hf O O O O Hf O Hf Hf Hf Hf O O O O O O Hf O O O Hf O Hf O O O O Hf O O Hf Hf O O O Hf O O Hf O Hf O O O Hf Hf O O O Hf Hf O O O O Hf O O O O O O O O V Ti O Ti O O O O V O V V O O O V O V O O O", "tags": "101110011011010001010010011000100001011110010000100011110011111001010101211122122221221112212111211211222111121122221212211221122111221221112221111111111111111111111111111", "positions_angstrom": [[7.734, 2.635, 9.822], [5.072, 6.774, 6.545], [5.86, 5.77, 9.752], [7.963, 4.435, 11.741], [1.116, 8.16, 12.026], [7.881, 7.636, 6.208], [1.552, 8.604, 6.55], [5.881, 8.278, 10.879], [4.315, 5.302, 9.806], [4.148, 9.952, 6.383], [8.376, 0.208, 11.716], [3.715, 6.29, 10.964], [2.979, 3.093, 6.452], [3.643, 1.995, 12.438], [3.766, 5.393, 8.275], [9.77, 1.144, 8.64], [4.413, 2.364, 6.684], [5.9, 9.032, 12.317], [8.202, 1.289, 9.044], [4.128, 3.795, 10.396], [1.189, 4.68, 8.034], [5.832, 3.13, 6.376], [1.949, 0.069, 12.211], [2.469, 7.542, 7.415], [9.342, 5.638, 5.487], [0.834, 6.631, 11.627], [3.482, 0.472, 11.918], [9.357, 4.074, 5.934], [6.7, 7.83, 8.4], [0.802, 9.751, 7.414], [1.065, 6.539, 10.006], [0.252, 5.694, 8.895], [4.373, 0.968, 5.836], [9.897, 6.681, 7.895], [2.63, 5.498, 5.952], [8.036, 6.854, 10.466], [3.447, 0.871, 8.837], [5.198, 4.547, 18.31], [0.717, 9.834, 9.977], [6.023, 2.753, 11.89], [9.851, 6.2, 12.069], [7.42, 2.819, 6.656], [1.883, 1.278, 8.654], [4.21, 4.512, 12.884], [0.444, 3.66, 5.846], [4.423, 2.023, 8.272], [1.805, 4.212, 6.577], [0.62, 0.262, 8.653], [7.184, 9.986, 12.493], [3.784, 10.035, 7.976], [9.432, 7.019, 6.355], [6.34, 7.835, 6.822], [4.544, 9.913, 12.536], [9.671, 4.866, 9.789], [6.59, 7.213, 9.882], [1.768, 5.591, 12.434], [8.34, 2.939, 5.248], [7.462, 1.465, 7.589], [0.506, 8.434, 20.407], [3.805, 0.511, 10.344], [4.5, 3.25, 11.902], [8.837, 5.558, 11.0], [3.358, 5.838, 12.499], [3.541, 6.37, 7.0], [8.438, 3.956, 7.332], [7.979, 0.08, 10.112], [2.795, 9.296, 5.678], [7.542, 2.923, 11.407], [5.598, 9.187, 6.258], [9.797, 10.068, 12.118], [0.24, 7.899, 5.811], [0.767, 9.665, 11.58], [8.04, 1.714, 22.987], [4.963, 6.89, 21.425], [5.028, -0.222, 16.771], [5.554, -0.697, 18.669], [8.039, 8.715, 22.987], [4.201, -0.04, 23.484], [3.007, 8.319, 19.948], [1.535, 5.209, 24.579], [8.083, -0.038, 24.944], [10.567, 5.211, 23.185], [10.566, 1.711, 23.187], [6.704, 3.502, 19.253], [2.83, 3.46, 24.955], [1.536, 1.709, 24.58], [4.975, 7.263, 18.606], [6.883, -0.394, 20.731], [1.466, 5.584, 20.181], [8.083, 3.461, 24.942], [6.79, 1.708, 24.574], [10.519, 0.882, 18.734], [9.453, 3.46, 23.472], [10.272, 1.621, 20.527], [1.9, 4.032, 18.869], [1.442, 7.391, 18.874], [10.889, -0.04, 25.0], [7.641, 3.669, 17.297], [3.977, 3.349, 21.418], [5.643, -0.041, 25.005], [9.544, 3.43, 21.325], [1.094, 8.738, 17.507], [1.536, 8.708, 24.58], [10.889, 3.461, 25.001], [2.789, 5.213, 22.998], [10.103, 6.552, 18.679], [9.077, 5.191, 17.561], [7.013, 7.685, 20.256], [3.274, 1.764, 20.769], [10.566, 8.709, 23.188], [1.52, 0.387, 21.013], [8.023, 1.797, 19.476], [5.314, 8.709, 23.192], [6.79, 5.208, 24.573], [2.83, -0.037, 24.956], [5.642, 6.958, 25.005], [10.042, 5.18, 20.498], [9.453, -0.04, 23.472], [10.392, 4.003, 18.731], [2.788, 1.714, 22.996], [8.04, 5.213, 22.987], [6.799, 5.939, 21.363], [8.068, 5.084, 19.479], [2.831, 6.962, 24.954], [4.202, 6.959, 23.482], [4.067, 9.081, 15.526], [5.127, 8.606, 20.345], [5.643, 3.459, 25.005], [8.082, 6.961, 24.941], [6.532, 8.886, 16.317], [8.772, 8.708, 20.542], [10.568, -0.156, 17.11], [10.888, 6.958, 25.002], [5.314, 1.709, 23.192], [9.464, 1.652, 16.156], [6.79, 8.708, 24.574], [9.454, 6.959, 23.471], [9.417, -0.054, 21.328], [4.036, -0.249, 21.296], [7.115, 2.374, 14.921], [5.314, 5.208, 23.19], [4.201, 3.459, 23.483], [2.788, 8.716, 22.998], [9.19, 9.309, 15.934], [3.229, 0.104, 17.788], [4.949, 6.26, 16.075], [3.252, 2.461, 18.706], [0.859, 2.894, 14.257], [3.576, 6.958, 13.631], [6.781, 0.992, 17.239], [4.496, 5.976, 17.705], [4.776, 7.627, 14.788], [5.496, 1.747, 19.721], [2.016, 9.211, 21.232], [6.308, 4.147, 20.983], [1.865, 3.313, 16.876], [1.411, 1.031, 16.188], [8.21, 6.825, 16.734], [10.946, 2.861, 15.764], [6.041, 7.979, 13.542], [8.077, 8.511, 16.905], [7.767, 2.163, 16.336], [1.482, 2.784, 20.427], [8.557, 9.196, 18.498], [10.028, 4.327, 16.018], [2.897, 1.63, 17.111], [2.729, 5.875, 17.946], [6.712, 0.614, 19.397], [8.435, 1.778, 12.131], [4.265, 1.631, 16.136], [9.119, 6.814, 21.368]]}, "run_times": ["melt and quench of 2 cells with the learned potential PET-MAD, 64 runs (171 atoms): 2,806 to 5,474 s each on 4 vCPUs (AMD EPYC, Intel Xeon).", "r²SCAN relaxation, 127 runs (171 atoms): 115 to 875 s each on 16 vCPUs (AMD EPYC, Intel Xeon).", "HSE06 single point, 4 runs (171 atoms): 516 to 1,240 s each on 16 vCPUs (AMD EPYC, Intel Xeon)."]}